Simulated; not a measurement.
{"formula": "Na2TlCl5", "space_group": "Cmcm", "property": "band gap", "method": {"name": "HSE06, without phonons or spin–orbit coupling, but for the values that name the coupling", "program": "dft", "known_error": "In our tests on 150 semiconductors to which it gave 1 to 4 eV, HSE06 missed the measured gap by 0.3 eV on average, and was up to about 1 eV too narrow in ionic ones."}, "notes": ["The change that spin–orbit coupling makes to the gap is from HSE06 made self-consistent with it.", "Coordinates of k are in the reciprocal axes of the conventional cell."], "structure": {"cell": {"a": 5.442, "b": 13.176, "c": 12.792}, "sites": [["Na", "8f", 0, 0.1566, 0.0707], ["Tl", "4c", 0, 0.8127, 0.25], ["Cl", "4c", 0, 0.2798, 0.25], ["Cl", "8f", 0, 0.0516, 0.6125], ["Cl", "8f", 0, 0.3173, 0.5976]], "relaxed_in": "r²SCAN+rVV10", "starting_structure": "a calculated one from the Alexandria database"}, "values": {"band_gap_eV": 2.64, "gap_type": "indirect", "valence_top_at": "zone-boundary point k = (0, 1, 0)", "conduction_bottom_at": "Γ", "least_direct_gap_eV": 2.71, "least_direct_gap_at": "Γ", "band_gap_with_spin_orbit_eV": 2.65, "least_direct_gap_with_spin_orbit_eV": 2.71}, "ground_state": {"method": "r²SCAN+rVV10", "program": "dft", "energy_above_hull_meV_per_atom": 42, "band_gap_eV": 1.96, "band_gap_with_spin_orbit_eV": 1.97, "magnetic_order": "none"}, "run_times": {"this_property": ["HSE06 single point with band energies (16 atoms, 24 k-points, bands at 3 k-points): 14 s on 16 vCPUs (AMD EPYC).", "HSE06 single point (16 atoms, 12 k-points): 6 s on 16 vCPUs (AMD EPYC).", "HSE06+SOC single point (16 atoms, 12 k-points): 39 s on 16 vCPUs (AMD EPYC).", "Together these used 16 vCPU-minutes."]}}